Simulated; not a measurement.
{"formula": "Hg3AsS4Br", "space_group": "P6_3mc", "property": "refractive index and optical absorption", "method": {"name": "r²SCAN by independent particles, moved to HSE06's gap, without excitons, local fields, phonons or spin–orbit coupling", "program": "dft", "known_error": "In our tests on 54 crystals with direct gaps over 1.2 eV, it missed the refractive index measured below the gap by 3% on average, while Abbe numbers were about a quarter too high, and absorption near the edge was often only half the measured."}, "notes": ["Local fields, which are strong in a molecule or a molecular ion, would lower the index most along its bonds, and can halve the birefringence. If p, d or f levels of Hg form a band edge, spin–orbit coupling mixes them, which can brighten a weak or forbidden transition, though not one that parity forbids, and can shrink the spread between polarisations.", "The onsets share the error of HSE06's gap. In our tests on 150 semiconductors to which it gave 1 to 4 eV, HSE06 missed the measured gap by 0.3 eV on average, and was up to about 1 eV too narrow in ionic ones.", "The remaining notes are on the crystal's structure and ground state.", "The gap in r²SCAN is typically 20 to 30% too narrow, by our tests."], "values": {"refractive_index_at_long_wavelengths": 2.54, "electronic_permittivity": 6.44, "refractive_index_at_589_nm": 2.77, "refractive_index_at_589_nm_by_polarisation": {"across c": 2.91, "along c": 2.49}, "birefringence_at_long_wavelengths": 0.308, "birefringence_at_589_nm": 0.415, "abbe_number": null, "onset_of_direct_absorption_at_1_per_μm_eV": 2.62, "onset_above_band_gap_eV": 0.25, "onset_of_direct_absorption_at_10_per_μm_eV": 3.0, "direct_absorption_at_589_nm_per_μm": 0, "efficiency_of_an_ideal_solar_cell_0.5_μm_thick_by_direct_absorption_percent": 9.2}, "structure": {"cell": {"a": 7.505, "c": 9.626}, "sites": [["Hg", "6c", 0.496, 0.504, 0], ["As", "2a", 0, 0, 0.0128], ["S", "2b", "1/3", "2/3", 0.1328], ["S", "6c", 0.1492, 0.8508, 0.3874], ["Br", "2b", "1/3", "2/3", 0.7174]], "relaxed_in": "r²SCAN", "starting_structure": "a measured one from the Crystallography Open Database"}, "measured": ["The measured optical gap is 2.43 eV, taken as an indirect gap, at room temperature, from a Tauc plot of absorption, on a single crystal, taken here to be of the form with space group P6_3mc (Xu et al., Inorganic Chemistry Frontiers, 2024).", "A measured optical gap includes the effect of vibrations, which usually narrow it, by as much as 1 eV in the widest gaps. The exciton's binding lowers it too, and only some calculations include that. It can lie above a calculated one where the gap is indirect or forbidden, or where it is read from a Tauc plot, which depends on the kind of transition that is assumed."], "ground_state": {"method": "r²SCAN", "program": "dft", "energy_above_hull_meV_per_atom": 8, "magnetic_order": "none"}, "notes_on_the_results": {"notes": ["Every transition is moved up by 0.59 eV, which makes the least direct gap 2.60 eV, as in HSE06. The band gap in HSE06 is 2.38 eV, and without phonons nothing is absorbed between the two.", "The transition across r²SCAN's least direct gap, at Γ, is forbidden or nearly so: its Kane energy 2|p|²/m is under 0.01 eV. The first transition at that point whose mean Kane energy is 1 eV or more lies 0.05 eV higher.", "Some polarisation reaches 1 per μm at 2.62 eV, and at 2.86 eV all of them do, a spread of 0.24 eV. By axis, it is first reached at 2.62 eV across c and 2.86 eV along c.", "Up to 10 eV, the mean ε₂, smoothed, has peaks of 9.8 at 4.7 eV, 4.9 at 6.6 eV and 6.4 at 7.8 eV.", "The mean index rises by 0.2988 from 656 to 486 nm, for an Abbe number of 5.9, which doesn't count, since the crystal absorbs at or near those wavelengths.", "Sunlight (AM1.5G) offers 7.8 mA/cm² above the band gap of 2.38 eV, of which a film 500 nm thick on a mirror, with no reflection at its front, absorbs 4.8 by direct transitions. With only the radiative loss of a perfect absorber with that gap, a film's efficiency would be 9.2%."]}, "run_times": {"this_property": ["HSE06 single point with band energies (18 atoms, 3×3×3 k-mesh, bands at 5 k-points): 65 s on 16 vCPUs (AMD EPYC).", "r²SCAN single point with independent-particle optics, 2 runs (18 atoms, 48 k-points): 48 s (1 k-point for the optics, 32 empty bands) and 22 min (85 empty bands) on 4 vCPUs (AMD EPYC).", "Together these used 1.8 vCPU-hours."]}}